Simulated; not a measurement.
{"property": "core-level binding energies and their shifts (XPS)", "surface": "bare α-Al₂O₃(0001)", "species": "SiH(NMe2)3 (tris(dimethylamino)silane), adsorbed whole. 2 of its N are each bonded to 1 Al of the surface.", "structure_from": "r²SCAN+rVV10 in our DFT code relaxed it, after a search with a learned potential. It's the lowest structure found in which the adsorbate stays whole, and its reactions, which may lead lower, weren't searched for. In that functional it lies at -2.47 eV from the clean slab and the free adsorbate.", "series": ["Core levels after adsorption of the dimethylaminosilanes on bare α-Al₂O₃(0001), changing the number of amino groups", "Core levels after adsorption of SiH(NMe2)3 on bare oxides, changing the oxide", "Core levels after adsorption of SiH(NMe2)3 on α-Al₂O₃(0001), changing how the surface is ended"], "slab": "The slab was cut from the bulk crystal, with 4 Al–O₃–Al layers, of which the lowest is held. Its back is bare and relaxed. Here its cell has 56 Al, 84 O, Si, 19 H, 6 C and 3 N in all, on 1.37 nm², which makes 0.73 of the added species per nm².", "definition": "A binding energy is the energy that takes one electron out of that atom's core shell, with the other electrons relaxed and the nuclei held, as in the main line of an X-ray photoelectron spectrum (XPS). It counts from the clean face's vacuum level, with the substrate's own lines held where they are on the clean face, as spectra are aligned in practice. A measured spectrum counts from the sample's Fermi level, and so lies several eV lower, so it's the distances between the lines here, the substrate's included, that compare with one. A shift is this line less the other, so that a positive one is a higher binding energy. Its initial-state part is the change in the depth of the shell's Kohn–Sham level without a hole, and its final-state part is the rest, which is negative where the hole is better screened. Satellites, multiplets and vibrations are left out.", "method": "Plane-wave PAW DFT in VASP 6.6.1, in r²SCAN, HSE06 and PBEsol, all on that one structure, with a cutoff of 450 eV, real-space projectors, Gaussian smearing of 0.05 eV, the Γ point, and the Coulomb kernel cut off across the vacuum. The PAW files are Al_GW, O, Si_GW, H, C and N_GW. Each energy is the difference of two self-consistent total energies, with and without the hole (ΔSCF). The hole is spherical and has no spin, and the rest of the core is frozen. The runs have no spin. The electron leaves the slab. Our own classical correction turns the thin slab, with a hole in every cell, into a thick solid with one hole. It treats the hole as a charge in a layered dielectric (after Komsa and Pasquarello, Phys. Rev. Lett. 110, 095505, 2013), whose permittivity is the slab's own answer to a field in r²SCAN. With a hole the bands' fillings are held, with few or no empty bands, so VASP's warnings of too few bands and of their order are expected. The energy is minimised until a step gains under 3 meV, or for at most 16 steps (twice, if those still gain over 30), in PBEsol from the ground state's orbitals, and then in each other functional from the last one's. That aims at the state which grows out of the ground state, though where the hole pulls an empty level down, electrons can drift into it. Charges are Bader's, from critic2, and count the hole's own. They're only a rough guide to a shift, since a hole makes its atom's basin swell, and the border between two atoms of one element moves easily. So a species' gain of Bader electrons overstates what the hole draws from the slab, most of all where its atom is bonded to the surface. A bond here is a distance within about 0.4 Å of the sum of two covalent radii.", "scale": "The calculation gives only differences, so each functional is made to match one measured line of each element, which no shift depends on: Si 2p3/2 at 107.1 eV in SiH4 gas (our estimate from the 107.3 eV that Ozaki et al., 2016 give for Si 2p, which we take for the doublet's centre); N 1s at 405.52 eV in NH3 gas (as given by Jana and Herbert, 2023); C 1s at 290.84 eV in CH4 gas (as given by Wang and Chong, 2025); Al 2p3/2 at 72.7 eV from the Fermi level in aluminium (as given by Preobrajenski et al., 2021), with HSE06 made to match r²SCAN on AlCl3 gas instead; O 1s at 539.9 eV in H2O gas (as given by Ozaki et al., 2016). ", "known_errors": "Our lab check was on OH, water and small molecules on oxides, half of them on TiO₂. r²SCAN missed 14 measured shifts between two lines of one element in one sample by 0.30 eV on average, or 11% of their mean size (HSE06 by 0.31 eV and PBEsol by 0.29 eV), and by 1.1 at most, and had the right sign in 14 of the 14 of 0.2 eV or more. It missed 4 distances between lines of unlike elements by 0.34 eV on average, or 0.16% (HSE06 by 0.26 eV and PBEsol by 0.53 eV), and by 0.5 at most. That met our own marks. It had no case like this one, with such a species on this sort of substrate, so these values' errors may be larger. The scale of Al is set in a metallic crystal, and carries over to other materials less well. On such scales r²SCAN's binding energies of gases were off from measurements by -0.1 to +0.1 eV for Sn, -1.2 to -0.3 eV for Ti, -1.1 to -0.3 eV for Cr, +0.3 to +0.4 eV for Fe and +0.2 to +0.9 eV for Co (at most 0.3%), and no other element was tested. A distance between such a line and another element's has that error too, and shifts between like compounds should be surer. On the molecules by which we chose the PAW files, r²SCAN's shifts differed on average from those of all-electron PySCF, whose whole core relaxes, by 0.18 eV for Si (7%; 6 molecules; 0.11 eV in the final-state part alone), 0.04 eV for N (1%; 8 molecules; 0.02 eV in the final-state part alone), 0.05 eV for C (1%; 10 molecules; 0.03 eV in the final-state part alone), 0.15 eV for Al (6%; 6 molecules; 0.09 eV in the final-state part alone) and 0.03 eV for O (2%; 8 molecules; 0.05 eV in the final-state part alone). In tests on a few insulators and semiconductors, a line moved by 0.03 eV on average and 0.16 at most with the holes twice as far apart, at the same coverage (21 holes, in PBEsol); by 0.03 eV on average and 0.10 at most with a thicker slab (9 holes, in PBEsol); by 0.01 eV on average and 0.08 at most with a finer k-mesh (15 holes, in PBEsol); by 0.03 eV on average and 0.13 at most with a cutoff of 600 eV and exact projectors (9 holes, in r²SCAN). Between our thin slabs of one compound, the distance of the substrate's own lines from each other varies by up to about 0.4 eV (0.7 in SrTiO₃). No shift of a surface species from a free molecule was checked against measurements, and such a one also has the error of the face's vacuum level. The lines are for this coverage, and include the field of the species in the other cells. In three PBEsol tests outside metals, a quarter of the coverage moved a line by 0.14 to 0.37 eV, or 14 to 27% of the species' change to the vacuum level. A line also depends on its structure: bonds 0.02 Å shorter moved one molecule's Hf 4f by 0.22 eV.", "substrate": {"about": "Its own lines are of a hole on one atom near the clean slab's middle, which is only 3 Å under its outermost atoms, moved by their initial-state shifts to the mean of that element's atoms there.", "binding_energy_eV": {"Al 2p3/2": {"r²SCAN": 78.69, "HSE06": 78.57, "PBEsol": 78.47}, "O 1s": {"r²SCAN": 535.34, "HSE06": 535.24, "PBEsol": 535.46}}, "electronic_permittivity_in_the_slab's_middle_in_r²SCAN": 3.2, "change_of_the_vacuum_level_from_the_clean_face's_in_r²SCAN_eV": -1.24}, "lines": [{"line": "Si 2p3/2", "atom": "Si1", "which_is": "Si in SiH(NMe2)3, bonded to H and 3 N", "atoms_like_it_with_itself": 1, "bond_lengths_ang": {"H": [1.49], "N": [1.7, 1.83, 1.85]}, "height_over_the_clean_face's_outermost_heavy_atom_ang": 2.9, "binding_energy_eV": {"r²SCAN": 107.97, "HSE06": 108.07, "PBEsol": 107.86}, "shifts": [{"from": "free SiH(NMe2)3's Si bonded to H and 3 N", "eV": {"r²SCAN": 1.81, "HSE06": 1.86, "PBEsol": 1.78}, "initial-state_part_in_r²SCAN_eV": 2.75, "final-state_part_in_r²SCAN_eV": -0.94}], "in_r²SCAN": {"bader_charge_without_and_with_the_hole_e": [2.92, 2.52], "species'_gain_of_bader_electrons_with_the_hole": 0.13, "correction_for_the_hole's_images_already_included_eV": 2.61}}, {"line": "N 1s", "atom": "N2", "which_is": "N in SiH(NMe2)3, bonded to 2 C and Si, and to Al of the surface", "atoms_like_it_with_itself": 2, "bond_lengths_ang": {"C": [1.5, 1.5], "Si": [1.85], "surface Al": [2.02]}, "height_over_the_clean_face's_outermost_heavy_atom_ang": 2.3, "binding_energy_eV": {"r²SCAN": 405.39, "HSE06": 405.49, "PBEsol": 405.5}, "shifts": [{"from": "free SiH(NMe2)3's N bonded to 2 C and Si", "eV": {"r²SCAN": 1.65, "HSE06": 1.71, "PBEsol": 1.6}, "initial-state_part_in_r²SCAN_eV": 2.72, "final-state_part_in_r²SCAN_eV": -1.07}], "in_r²SCAN": {"bader_charge_without_and_with_the_hole_e": [-1.56, -1.36], "species'_gain_of_bader_electrons_with_the_hole": 0.13, "range_of_the_like_atoms'_initial-state_shifts_from_this_one_eV": [0.0, 0.12], "correction_for_the_hole's_images_already_included_eV": 2.56}}, {"line": "C 1s", "atom": "C3", "which_is": "C in SiH(NMe2)3, bonded to 3 H and N", "atoms_like_it_with_itself": 6, "bond_lengths_ang": {"H": [1.09, 1.1, 1.11], "N": [1.44]}, "height_over_the_clean_face's_outermost_heavy_atom_ang": 2.5, "binding_energy_eV": {"r²SCAN": 291.49, "HSE06": 291.53, "PBEsol": 291.43}, "shifts": [{"from": "free SiH(NMe2)3's C bonded to 3 H and N", "eV": {"r²SCAN": 0.36, "HSE06": 0.39, "PBEsol": 0.31}, "initial-state_part_in_r²SCAN_eV": 1.43, "final-state_part_in_r²SCAN_eV": -1.07}], "in_r²SCAN": {"bader_charge_without_and_with_the_hole_e": [0.37, -0.76], "species'_gain_of_bader_electrons_with_the_hole": 0.11, "range_of_the_like_atoms'_initial-state_shifts_from_this_one_eV": [-0.22, 0.27], "correction_for_the_hole's_images_already_included_eV": 2.55}}, {"line": "N 1s", "atom": "N4", "which_is": "N in SiH(NMe2)3, bonded to 2 C and Si", "atoms_like_it_with_itself": 1, "bond_lengths_ang": {"C": [1.44, 1.46], "Si": [1.7]}, "height_over_the_clean_face's_outermost_heavy_atom_ang": 3.2, "binding_energy_eV": {"r²SCAN": 404.8, "HSE06": 404.84, "PBEsol": 404.93}, "shifts": [{"from": "free SiH(NMe2)3's N bonded to 2 C and Si", "eV": {"r²SCAN": 1.04, "HSE06": 1.04, "PBEsol": 1.0}, "initial-state_part_in_r²SCAN_eV": 1.87, "final-state_part_in_r²SCAN_eV": -0.83}], "in_r²SCAN": {"bader_charge_without_and_with_the_hole_e": [-1.59, -1.34], "species'_gain_of_bader_electrons_with_the_hole": 0.1, "correction_for_the_hole's_images_already_included_eV": 2.64}}, {"line": "Al 2p3/2", "atom": "Al5", "which_is": "surface Al bonded to 3 O, and to N of the species", "atoms_like_it_with_itself": 2, "bond_lengths_ang": {"O": [1.71, 1.72, 1.73], "species N": [2.02]}, "height_over_the_clean_face's_outermost_heavy_atom_ang": 0.3, "binding_energy_eV": {"r²SCAN": 78.35, "HSE06": 78.29, "PBEsol": 78.24}, "shifts": [{"from": "the substrate's own line", "eV": {"r²SCAN": -0.35, "HSE06": -0.29, "PBEsol": -0.24}, "initial-state_part_in_r²SCAN_eV": -0.58, "final-state_part_in_r²SCAN_eV": 0.23}], "in_r²SCAN": {"bader_charge_without_and_with_the_hole_e": [2.46, 2.92], "range_of_the_like_atoms'_initial-state_shifts_from_this_one_eV": [0.0, 0.11], "correction_for_the_hole's_images_already_included_eV": 2.33}}], "agreement_of_the_functionals": {"shifts_whose_sign_they_agree_on": 5, "shifts_whose_sign_they_disagree_on": 0, "their_mean_span": "0.08 eV, or 8% of the shifts' mean size"}, "clean_face's_top_atoms'_binding_energies_in_r²SCAN_eV": ["Al bonded to 3 O, 0.0 Å deep: 79.04", "Al bonded to 6 O, 1.0 Å deep: 78.19", "Al bonded to 6 O, 1.3 Å deep: 78.65"], "structure": {"about": "In Å, with z along the outward normal. The atoms with lines are numbered, and the rest of the species and the slab's nearest atoms follow.", "cell_ang": [[12.576, 0.0, 0.0], [-6.288, 10.891, 0.0], [0.0, 0.0, 22.0]], "atoms": ["Si1 0.00 0.00 0.00", "N2 0.91 1.49 -0.61", "C3 1.13 -2.55 -0.42", "N4 1.00 -1.33 0.33", "Al5 1.37 1.74 -2.56", "H -0.39 0.52 1.34", "C -2.61 0.53 -0.39", "N -1.62 -0.58 -0.64", "C -2.02 -1.74 0.23", "H -2.34 1.39 -1.00", "H -2.64 0.78 0.67", "H -3.60 0.21 -0.72", "H -1.44 -2.62 -0.03", "H -3.08 -1.95 0.03", "H -1.90 -1.52 1.29", "C 1.81 -1.35 1.54", "H 0.48 -2.55 -1.30", "H 0.87 -3.43 0.19", "H 2.19 -2.72 -0.71", "H 1.61 -2.26 2.11", "H 1.59 -0.49 2.17", "H 2.89 -1.33 1.30", "C 2.21 1.54 0.12", "C 0.13 2.73 -0.25", "H 2.81 0.67 -0.15", "H 2.07 1.59 1.20", "H 2.75 2.44 -0.20", "H 0.76 3.60 -0.44", "H -0.74 2.81 -0.90", "H -0.16 2.71 0.80", "O 0.11 0.70 -3.09", "O 2.94 1.21 -3.02", "O 1.17 3.39 -3.02", "Al -2.06 -1.23 -2.57", "O -0.57 -1.90 -3.07", "Al 2.34 -2.86 -2.88", "O -1.49 2.74 -3.05", "O 1.04 -3.92 -3.06", "O -2.42 0.33 -3.15", "O 2.04 -1.20 -3.05", "O -5.07 -0.33 -3.01", "O 3.92 -3.45 -3.02", "Al 0.53 -0.79 -3.96", "Al -0.33 3.84 -3.87", "O -4.35 2.28 -3.06", "O -3.37 -2.31 -2.98", "Al 4.08 2.31 -3.87", "O -0.08 2.44 -5.21", "O 1.66 0.16 -5.21", "Al -0.36 -3.37 -4.20", "Al -1.24 1.26 -4.22", "O 2.74 2.80 -5.19", "Al 3.20 -0.26 -4.17", "O -1.51 -4.31 -3.01"]}, "run_times": ["the ground state of a slab in VASP, in PBEsol and then r²SCAN and then HSE06, with its answer to a field (169 atoms): 2,241 s on 16 vCPUs (AMD EPYC).", "a core hole of a slab in VASP, in PBEsol and then r²SCAN and then HSE06, 5 runs (169 atoms): 854 to 1,258 s each on 16 vCPUs (AMD EPYC, Intel Xeon)."]}